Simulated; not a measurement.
{"formula": "Ba2VSe5", "space_group": "Cm", "property": "orbital make-up of the electronic states", "method": {"name": "r²SCAN+rVV10, with Löwdin's projections of the states", "program": "our DFT code", "known_error": "In our tests on 61 crystals, our DFT code and VASP agreed within 0.05 eV on a centre and 1 point on a share nine times in ten, but another choice of orbitals often changes a share by 10 to 60% of itself, and typically moves a centre by 0.1 eV, or by 0.3 for an early metal's d and 0.7 for a metal's p."}, "notes": ["Our DFT code projects the states on free atoms' orbitals, made orthogonal by Löwdin's method, and our own script averages over energy, so counts and shares are approximate.", "A shell's centre is the mean energy of the middle 80% of its filled states, over all its element's atoms, and its marks are the means around their 10% and 90% points. Its count includes its share of the bonds, so a formally empty shell has one too.", "Energies are from the Fermi level, and states are counted down to −17 eV. A shell may have gaps between its marks, so its centre is a mean and needn't be a level. Weight in a distant band can pull a mark far out, and the centre too.", "Densities of states are of both spins, and are converged to about 5%, except beside narrow peaks and in dips. Those at the Fermi level are averaged over about 0.1 eV, so beside a steep edge they take in its tail.", "The rest of the states lies in shells that aren't named, such as most elements' outer s, or in no orbital, as between the atoms. Most metals' empty p shells aren't projected on, so their neighbours' counts and shares take in part of that weight.", "The empty d shell of Ba is projected on for the shares, and not for the counts.", "The d shell of Ba is wide enough to take in part of the neighbours' states, so its weight at the Fermi level can be too high.", "These states are calculated without spin–orbit coupling, which would split Ba 5p and Se 4p."], "structure": {"cell": {"a": 11.687, "b": 6.994, "c": 7.445, "beta": 128.43}, "sites": [["Ba", "2a", 0, 0, 0], ["Ba", "2a", 0.4942, 0, 0.5013], ["V", "2a", 0.1887, 0, 0.6472], ["Se", "2a", 0.9485, 0, 0.4134], ["Se", "4b", 0.2535, 0.2032, 0.9767], ["Se", "4b", 0.2518, 0.2519, 0.5159]], "relaxed_in": "r²SCAN+rVV10", "starting_structure": "a calculated one from the Alexandria database"}, "values": {"filled_shells": {"Ba 5p": {"electrons_per_atom": 6.0, "centre_eV": -13.01, "lower_mark_eV": -13.7, "upper_mark_eV": -12.2}, "V 3d": {"electrons_per_atom": 3.8, "centre_eV": -2.52, "lower_mark_eV": -5.4, "upper_mark_eV": -0.9}, "Se 4p": {"electrons_per_atom": 4.8, "centre_eV": -2.42, "lower_mark_eV": -4.1, "upper_mark_eV": -0.8}}, "states_at_the_fermi_level_per_eV_per_atom": 0.22, "mean_states_per_eV_per_atom_in_ranges_from_the_fermi_level": {"−1.5 to 0 eV": 0.72, "−0.3 to 0 eV": 0.38, "0 to 0.3 eV": 0.23, "0 to 1.5 eV": 0.44}, "shares_at_the_fermi_level_percent": {"Se 4p": 77, "V 3d": 10, "Ba 5d": 8, "the rest": 5}, "states_at_the_fermi_level_per_eV_per_atom_of_its_element": {"Ba 5d": 0.073, "V 3d": 0.18, "Se 4p": 0.27}}, "ground_state": {"method": "r²SCAN+rVV10", "program": "our DFT code", "energy_above_hull_meV_per_atom": 105, "magnetic_order": "none"}, "notes_on_the_results": {"notes": ["Within 1.5 eV of the Fermi level the density of states, per eV and atom and averaged over about 0.1 eV, is highest (1.28) at −1.40 eV. It stays above half of that from −1.83 to −0.78 eV, which reaches beyond those 1.5 eV. Within 1.5 eV of the Fermi level it is lowest (0.014) at +0.65 eV."]}, "run_times": {"this_property": ["Our DFT code, r²SCAN+rVV10 single point with density of states, 2 runs (8 atoms, 7×7×7 k-mesh, 13×13×13 k-mesh for the density of states): 1.9 to 2.0 min each on 16 vCPUs (AMD EPYC).", "Of these, the runs added for the analysis of the shells (methods run: r²SCAN+rVV10) used 31 vCPU-minutes.", "Of these, the runs added for the analysis of the Fermi level (methods run: r²SCAN+rVV10) used 32 vCPU-minutes.", "A calculation may also rest on runs that weren't added for it."]}}